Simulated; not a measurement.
{"formula": "La4Sb2PN2", "space_group": "C2/m", "property": "Mössbauer parameters", "of": {"nucleus": "121Sb"}, "method": {"name": "r²SCAN+rVV10", "program": "dft", "known_error": "In our tests its isomer shifts missed 16 measured ones by 0.5 mm/s on average, and its quadrupole couplings missed 83 measured ones of various elements, three of them Sb's, by 10% in the median."}, "notes": ["The parameters are for atoms at rest. Velocities are for the γ ray of 37.13 keV. The coupling is eQVzz, for the ground level's tabulated quadrupole moment Q of −543 mb (Stone, IAEA, INDC(NDS)-0833, 2021).", "The isomer shift is against InSb, from the density at the nucleus by a straight line that is fitted to the measured shifts of 16 sites. In our tests that line put InSb itself at +0.47 mm/s, and not at zero. How well it ranks similar crystals hasn't been tested.", "Spin–orbit coupling is left out, which can move the gradients at and beside Sb. In our tests it moved some heavy elements' by next to nothing, and Bi's in Bi₂Se₃ by over half.", "Where the asymmetry is near 1, the signs and Vzz's axis say little."], "structure": {"cell": {"a": 15.939, "b": 4.214, "c": 8.933, "beta": 118.41}, "sites": [["La", "4i", 0.2214, 0, 0.1365], ["La", "4i", 0.4796, 0, 0.2081], ["Sb", "4i", 0.0974, 0, 0.5567], ["P", "2a", 0, 0, 0], ["N", "4i", 0.3236, 0, 0.016]], "relaxed_in": "r²SCAN+rVV10", "starting_structure": "a calculated one from the Alexandria database"}, "values": {"sites": {"Sb": {"isomer_shift_mm_per_s": -0.18, "quadrupole_coupling_mm_per_s": -12.75, "Vzz_1e21_V_per_m2": 29.1, "asymmetry": 0.92, "Vzz_axis": "towards a neighbouring Sb"}}}, "ground_state": {"method": "r²SCAN+rVV10", "program": "dft", "energy_above_hull_meV_per_atom": 143, "magnetic_order": "none"}, "notes_on_the_results": {"notes": ["By Löwdin's projections, Sb's valence shell holds 1.66 s and 3.66 p electrons, of which the p orbital along the axis of Vzz holds 0.99 electrons, and the two across it 1.33 each on average. These counts move charge from anions to cations, so they compare only between sites with like neighbours, and to about 0.03 electron. In our tests such counts followed large changes of a gradient, but not always those of about 10%. In a few test crystals an s electron was worth about −19 mm/s of shift, and a p electron +1."]}, "run_times": {"this_property": ["r²SCAN+rVV10 single point with electric field gradients, 2 runs (9 atoms): 30 s (756 k-points) and 35 s (1,440 k-points) on 16 vCPUs (AMD EPYC).", "r²SCAN+rVV10 single point (9 atoms, 384 k-points): 22 s on 16 vCPUs (AMD EPYC).", "Together these used 23 vCPU-minutes."]}}